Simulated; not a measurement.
{"property": "adsorption energy beyond DFT", "adsorbate": "HF", "adsorbate_name": "hydrogen fluoride", "adsorbate_formula": "HF", "surface": "bare Ta(110)", "series": ["Adsorption of the hydrides of C, N, O and F on bare Ta(110), changing the element", "Adsorption of the hydrogen halides on bare Ta(110), changing the halogen", "Adsorption of fluorinating gases on bare Ta(110), changing the gas", "Adsorption of HF on the close-packed faces of bare metals, changing the metal"], "definition": "The energy of the slab with one adsorbate, less those of the relaxed clean slab and the free adsorbate, so that a negative one means binding. It has no zero-point, thermal or spin–orbit term.", "slab": "The slab was cut from the bulk crystal, with 4 atomic layers. The lowest 2 are held at the bulk's places. Its cell has 64 Ta, and one adsorbate on one side, which is 0.81 per nm².", "structures": "A value beyond DFT is from single points on r²SCAN+rVV10's lattice and structures, and not at its own minimum. The structure with the adsorbate is the lowest found in which it stays whole, from poses that learned potentials proposed. Its F is bonded to 1 Ta of the surface.", "methods": {"RPA": "Exact exchange and the RPA's correlation on PBEsol's orbitals, with PAW, cutoffs of 570 eV for the orbitals and 200 eV for the response, and the DFT code's own corrections for that cutoff and for the mesh. It takes the whole slab, without spin, in a cell 22 Å high, with a shifted 2×2 mesh, and the free adsorbate in a box. The slab has Fermi–Dirac smearing of 0.1 eV.", "the functionals": "Plane-wave PAW DFT, with a dipole correction and Gaussian smearing of 0.2 eV, extrapolated to none. r²SCAN+rVV10 relaxed the slabs at a cutoff of 570 eV with a shifted 3×3 mesh. rev-vdW-DF2, vdW-DF2 and RPBE each relaxed the lowest structure and its references again, with no search of its own (so a looser form may be lower in it) and with the slab scaled to its own lattice, at 510 eV (570 for vdW-DF2). The free adsorbate is in a box, at Γ with 0.01 eV of smearing. The DFT code's cutoffs are the middle of a smooth edge, and its single points have its search for lower electronic states. The slab's runs have no spin."}, "known_errors": {"beyond DFT": "This sort of face and adsorbate is unchecked against measurements. Against 16 measured energies of NH₃ and small organic molecules on Cu, Ag, Au and Pt, RPA erred by 0.12 eV (18%) on average, and missed our marks for changes between like cases; r²SCAN+rVV10 erred by 0.22 eV (31%) in the same cases. In tests of convergence alone, a finer mesh or a higher response cutoff moved the RPA by 0.01 eV (1%) on average.", "the functionals": "Against 16 measured energies of NH₃ and small organic molecules on Cu, Ag, Au and Pt, r²SCAN+rVV10 failed our check. It missed them by 0.22 eV on average (31% of their mean), always binding too strongly, and changes between like cases by 0.22 eV (42%). The other methods' errors in the energies were 11% in rev-vdW-DF2, 34% in vdW-DF2 and 55% in RPBE (4 cases). None of those adsorbates had F. Against the RPA on its own structures, on Cu, Ru, Mo and TiN, r²SCAN+rVV10 bound molecules more strongly by 0.42 eV on average (44%, in 38 cases), and atoms and radicals by 0.45 eV (12%, in 17). rev-vdW-DF2 did so by 21% and 13%. In 70 random cases, two searches that were at least as thorough as this one differed by over 0.05 eV in five (by up to 1.2 eV, or about 50%), and in a sixth only one of them found a minimum with the molecule whole. So a lower structure is missed in a few per cent or more. In 25 cases, 1.3 to 2 times the area moved the energy by 0.02 eV on average (1%), and 0.19 at most. On ten metallic faces two more held layers moved CO's and O's energies by 0.06 eV on average (2%), and by 0.13 at most."}, "notes": ["In r²SCAN+rVV10 the search also met a lower product of a reaction, so the whole adsorbate is at best metastable."], "adsorption_energy_eV": {"RPA": -0.08, "r²SCAN+rVV10": -0.42, "rev-vdW-DF2": -0.3, "vdW-DF2": -0.21, "RPBE": -0.09}, "agreement": "All the methods agree on the sign.", "structure": {"about": "In Å, from the slab's nearest atom, with z along the outward normal.", "cell_ang": [[11.41, 0.0, 0.0], [-3.803, 10.757, 0.0], [0.0, 0.0, 24.0]], "adsorbate": ["F 0.25 0.34 2.28", "H 0.80 1.09 1.97"], "nearest_atoms_of_the_slab": ["Ta 0.00 0.00 0.00", "Ta 1.91 2.70 -0.16", "Ta 2.87 0.03 -0.16", "Ta -0.93 2.71 -0.16", "Ta 0.96 -2.69 -0.16", "Ta -2.85 0.01 -0.16", "Ta 0.95 1.35 -2.37", "Ta -1.89 -2.67 -0.16", "Ta 4.76 2.71 -0.14", "Ta 0.97 5.40 -0.14"]}, "run_times": ["the RPA on PBEsol's orbitals, in the DFT code, 2 runs (64 to 66 atoms): 235 to 259 s each on one H200.", "the RPA on PBEsol's orbitals, in the DFT code (2 atoms): 12 s on one H100."]}